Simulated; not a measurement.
{"formula": "ZnS", "space_group": "P3m1", "property": "elastic stiffness", "method": {"name": "r²SCAN, from the stresses under strains of about 1% with the atoms relaxed, at 0 K", "program": "dft", "known_error": "In our tests of r²SCAN on semiconductors and insulators without moments, the bulk modulus was typically 6% from the measured one (167 crystals), and the shear modulus 4%, mostly too high (57)."}, "notes": ["The constants are the independent ones, in Voigt's notation, with x along a and y in the plane of a and b.", "The first three moduli are a polycrystal's, as Hill's means of Reuss's and Voigt's bounds, and they give the sound speeds and the Debye temperature. The hydrostatic bulk modulus is a single crystal's, in the limit of zero pressure. The minimum conductivity is Cahill's estimate of what vibrations alone would carry in the same solid fully disordered, at high temperature, and isn't the crystal's.", "An elastically stable crystal can still have unstable vibrations.", "The remaining notes are on the crystal's structure and ground state.", "The gap in r²SCAN is typically 20 to 30% too narrow, by our tests."], "values": {"bulk_modulus_GPa": 78.5, "shear_modulus_GPa": 35.7, "young_modulus_GPa": 93.0, "poisson_ratio": 0.3, "elastically_stable": true, "elastic_constants_GPa": {"C11": 130, "C12": 60.0, "C13": 45.1, "C33": 147, "C44": 30.7, "C14": 0.0}, "density_g_per_cm3": 4.13, "hydrostatic_bulk_modulus_GPa": 78.5, "bulk_modulus_bounds_GPa": [78.5, 78.5], "shear_modulus_bounds_GPa": [35.1, 36.3], "universal_anisotropy_index": 0.17, "bulk_over_shear_modulus": 2.2, "young_moduli_along_x_y_z_GPa": [97.2, 97.2, 125], "linear_compressibilities_along_x_y_z_per_TPa": [4.28, 4.28, 4.18], "longitudinal_sound_speed_km_per_s": 5.52, "transverse_sound_speed_km_per_s": 2.94, "mean_sound_speed_km_per_s": 3.28, "debye_temperature_K": 363, "minimum_lattice_thermal_conductivity_W_per_m_K": 0.87}, "measured": ["Measured on ZnS (phase not stated): Debye temperature 310 K.", "Measured on ZnS (phase not stated): Debye temperature 309 K (from elastic constants).", "Measured on ZnS (phase not stated): Poisson's ratio 0.29 (CVD).", "Measured on ZnS (cubic, F-43m): Poisson's ratio 0.31 (polycrystal, 293 K).", "Measured on ZnS (phase not stated): Poisson's ratio 0.29.", "Measured on ZnS (F-43m): Young's modulus 87.6 GPa.", "Measured on ZnS (phase not stated): Young's modulus 74.5 GPa.", "Measured on ZnS (F-43m): Young's modulus 74.5 GPa (Cleartran grade).", "Measured on ZnS (zincblende, F-43m): bulk modulus 77.6 GPa.", "Measured on ZnS (zincblende, F-43m): bulk modulus 76.9 GPa (experimental value quoted from literature).", "Measured on ZnS (sphalerite, F-43m): bulk modulus 77.1 GPa (298 K, adiabatic).", "Measured on ZnS (phase not stated): density 4 g/cm³ (powder, typical pigment grade).", "Measured on ZnS (hexagonal, P63mc): density 4.09 g/cm³.", "Measured on ZnS (wurtzite, P63mc): density 4.102 g/cm³.", "Measured on ZnS (sphalerite, F-43m): longitudinal speed of sound 5.31 km/s.", "Measured on ZnS (sphalerite, F-43m): longitudinal speed of sound 5.36 km/s.", "Measured on ZnS (F-43m): shear modulus 30.9 GPa (isotropic average of measured elastic constants).", "Measured on ZnS (sphalerite, F-43m): shear modulus 31.5 GPa (298 K).", "Measured on ZnS (β, F-43m): shear modulus 31.2 GPa.", "Measured on ZnS (F-43m): transverse speed of sound 2.78 km/s (from the shear modulus and density).", "Measured on ZnS (sphalerite, F-43m): transverse speed of sound 2.56 km/s (mean value for mineral)."], "structure": {"cell": {"a": 3.81, "c": 56.043}, "sites": [["Zn", "1a", 0, 0, 0], ["Zn", "1a", 0, 0, 0.1112], ["Zn", "1a", 0, 0, 0.2224], ["Zn", "1a", 0, 0, 0.389], ["Zn", "1a", 0, 0, 0.5002], ["Zn", "1a", 0, 0, 0.6667], ["Zn", "1a", 0, 0, 0.8334], ["Zn", "1b", "1/3", "2/3", 0.0556], ["Zn", "1b", "1/3", "2/3", 0.2779], ["Zn", "1b", "1/3", "2/3", 0.4446], ["Zn", "1b", "1/3", "2/3", 0.6112], ["Zn", "1b", "1/3", "2/3", 0.7778], ["Zn", "1b", "1/3", "2/3", 0.889], ["Zn", "1c", "2/3", "1/3", 0.1668], ["Zn", "1c", "2/3", "1/3", 0.3334], ["Zn", "1c", "2/3", "1/3", 0.5557], ["Zn", "1c", "2/3", "1/3", 0.7223], ["Zn", "1c", "2/3", "1/3", 0.9445], ["S", "1a", 0, 0, 0.0696], ["S", "1a", 0, 0, 0.1808], ["S", "1a", 0, 0, 0.3473], ["S", "1a", 0, 0, 0.4585], ["S", "1a", 0, 0, 0.6251], ["S", "1a", 0, 0, 0.7917], ["S", "1a", 0, 0, 0.9584], ["S", "1b", "1/3", "2/3", 0.0139], ["S", "1b", "1/3", "2/3", 0.2363], ["S", "1b", "1/3", "2/3", 0.4029], ["S", "1b", "1/3", "2/3", 0.5696], ["S", "1b", "1/3", "2/3", 0.7361], ["S", "1b", "1/3", "2/3", 0.8473], ["S", "1c", "2/3", "1/3", 0.1251], ["S", "1c", "2/3", "1/3", 0.2918], ["S", "1c", "2/3", "1/3", 0.514], ["S", "1c", "2/3", "1/3", 0.6806], ["S", "1c", "2/3", "1/3", 0.9029]], "relaxed_in": "r²SCAN", "starting_structure": "a calculated one from the Materials Project"}, "ground_state": {"method": "r²SCAN", "program": "dft", "energy_above_hull_meV_per_atom": 0, "magnetic_order": "none"}, "run_times": {"this_property": ["r²SCAN relaxation in a fixed cell for the elastic constants, 5 runs (36 atoms, 64 k-points): from 34 s (1 step) to 2.2 min (4 steps) on 16 vCPUs, summing to 5.8 min."]}}